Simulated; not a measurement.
{"formula": "YMg11", "space_group": "I4_1/amd", "property": "Bader charges", "method": {"name": "r²SCAN, with Bader's analysis of the density", "program": "our DFT code", "known_error": "In our tests on over 100 crystals, our DFT code's and VASP's mean charges of an element differed by 0.01 e in the median, and by about 0.3 e at most, in perchlorates, where our DFT code's match a calculation with all the electrons."}, "notes": ["A Bader charge is not an oxidation state: in a salt it's usually smaller, and in an alloy it also counts how the atoms share the space.", "Our own script averages the atoms' charges, and gives any maximum of the density on a bond between two like atoms of a non-metal or metalloid to those atoms.", "Electrons between the atoms, as in an electride, count as an atom's unless the density has a maximum there."], "caution": "Some of these results are doubtful; see the notes after them.", "structure": {"origin_choice": 2, "cell": {"a": 12.13, "c": 7.776}, "sites": [["Y", "4a", 0, 0.75, 0.125], ["Mg", "4b", 0, 0.25, 0.375], ["Mg", "8d", 0, 0, 0.5], ["Mg", "32i", 0.1216, 0.0469, 0.1753]], "relaxed_in": "r²SCAN", "starting_structure": "a calculated one from the Alexandria database"}, "values": {"mean_charges_e": {"Y": 1.4, "Mg": null}, "mean_basin_volumes_Å3": {"Y": 24.8, "Mg": 19.9}, "electrons_outside_the_atoms_per_formula_unit": null}, "ground_state": {"method": "r²SCAN", "program": "our DFT code", "energy_above_hull_meV_per_atom": 52, "magnetic_order": "none"}, "notes_on_the_results": {"notes": ["The density has maxima away from the nuclei, whose 4.22 electrons per formula unit belong to no atom.", "Some are so faint that a small change of the density could remove them. Mg has +0.26 e with them and about −0.13 without, so its charge is not settled.", "The basins leave out 15% of the cell, where the density is under 0.001 electrons per bohr³ or belongs to no atom."]}, "run_times": {"this_property": ["Our DFT code, r²SCAN single point with Bader charges (24 atoms, 160 k-points): 24 s on 16 vCPUs (Intel Xeon)."]}}